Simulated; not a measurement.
{"formula": "HoCuPb", "space_group": "P6_3mc", "property": "surface energy and work function", "of": {"face": "(1 0 -1 2)", "terminations": ["half a plane of Cu, with Pb at 0.55 Å beneath it as cut", "half a plane of Cu, with Pb at 1.24 Å beneath it as cut"]}, "method": {"name": "r²SCAN on a slab", "program": "our DFT code", "known_error": "In our r²SCAN tests, work functions were 0.2 eV too low on average and up to 0.7 (37 faces of 16 crystals), and five elements' mean surface energies within 21% of measurement; compounds' are untested."}, "notes": ["The surface stress is rough: in our test on one face of a metal, it went from 0.8 to 1.9 N/m with the mesh and the thickness.", "The cut leaves half of one plane on each side, and a face that ends in a whole plane can have very different values.", "The cut breaks 14.3 Ho–Cu (2.90 to 3.59 Å), 12.2 Ho–Pb (3.13 to 3.29 Å), 8.2 Cu–Pb (2.73 to 2.92 Å) and 4.1 Ho–Ho (3.67 Å) bonds per nm², for the two new faces together.", "The slab's two sides differ, so its energy and stress are their means, and any pair of numbers is in the order of the terminations.", "The slab is bare and stoichiometric. A learned potential (PET-OMat) chose its cut and starting positions, from which r²SCAN relaxed it, with its middle held. A reconstruction may have been missed, and no other thickness was tried.", "The values leave out spin–orbit coupling.", "The remaining notes are on the crystal's structure and ground state.", "A real form can lie above another if it is made at high pressure or temperature. DFT can also misrank two forms, as r²SCAN puts rutile above anatase, and hcp Co above bcc.", "Ho is calculated as trivalent, with its 4f electrons held in the core, so their moment and levels are left out. Its PAW file is pslibrary's, regenerated with an added f projector that was set by agreement with VASP.", "The ground state's values with spin–orbit coupling are our DFT code's without it, plus the changes that VASP finds in r²SCAN, since our DFT code can't add it with our PAW files that hold 4f electrons in the core."], "caution": "Some of these results are doubtful; see the notes after them.", "structure": {"cell": {"a": 4.555, "c": 7.335}, "sites": [["Ho", "2a", 0, 0, 0], ["Cu", "2b", "1/3", "2/3", 0.1677], ["Pb", "2b", "1/3", "2/3", 0.7696]], "relaxed_in": "r²SCAN", "starting_structure": "a calculated one from the Materials Project", "slab": {"atoms": 60, "thickness_A": 13.4, "surface_cell": {"a": 9.11, "b": 10.77, "gamma": 90.0}}}, "values": {"mean_surface_energy_J_per_m2": 1.17, "work_function_eV": [3.6, 4.07], "mean_tensile_surface_stress_averaged_over_directions_N_per_m": 0.9, "outer_atoms_move_out_from_slab_middle_A": [{"Cu": -0.82}, {"Cu": -0.52}]}, "ground_state": {"method": "r²SCAN", "program": "our DFT code", "energy_above_hull_meV_per_atom": 28, "magnetic_order_without_4f_moments": "none"}, "notes_on_the_results": {"notes": ["Relaxing moves Cu atoms by up to 1.1 Å, so the values are of a face that has rearranged, and may no longer end as it was cut.", "Another cut of this face gives 1.14 J/m², as the mean of its two sides.", "The remaining notes are on the crystal's structure and ground state.", "The crystal lies 28 meV per atom above another structure of this formula, one built by analogy with a form of HoAuPb, in space group F-43m."]}, "run_times": {"this_property": ["The learned potential PET-OMat, first guess at the structure, which DFT may not use (6 atoms): 7 s on 4 vCPUs (AMD EPYC).", "The learned potential PET-OMat, screening and relaxations of candidate slabs, 3 runs (at most 112 atoms): from 27 s (1 face) to 2.1 min (12 faces) on 16 vCPUs, summing to 3.5 min.", "Our DFT code, r²SCAN relaxation in a fixed cell, 6 runs (cell with vacuum): from 15 s (12 atoms, 64 k-points, 5 steps) to 4.8 min (60 atoms, 16 k-points, 6 steps) on 16 vCPUs (AMD EPYC), summing to 9.3 min.", "Our DFT code, r²SCAN single point, 7 runs: from 31 s (12 atoms, 756 k-points) to 5.1 min (60 atoms, 36 k-points, cell with vacuum) on 16 vCPUs (AMD EPYC), summing to 12 min.", "Our DFT code, r²SCAN single point, 4 runs: from 26 s (6 atoms, 1,296 k-points) to 3.4 min (6 atoms, 1,800 k-points) on 4 vCPUs (AMD EPYC), summing to 6.8 min.", "Together these used 7.0 vCPU-hours.", "These runs were for 6 cuts of its faces together."]}}